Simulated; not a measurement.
{"formula": "SrAuTeO6", "space_group": "C2", "property": "relaxed structure and formation energy", "method": {"name": "r²SCAN", "program": "dft", "known_error": "On oxides and halides in our tests, it missed measured formation enthalpies by 0.07 eV per atom and volumes by 1% on average. Its competing phases and elements may have used one too. Put on one zero, their energies agreed within 0.13 meV per atom in nine of ten, but about one magnetic run in fifty ended in another state."}, "notes": ["A learned potential took the relaxation's first steps, and DFT finished it. No distortion of lower symmetry was looked for, except any that an order of spins or orbitals brings, so the crystal may be unstable against one.", "The values with spin–orbit coupling rest on a further run, with no atom moved and the spins started along c. All the others leave it out.", "The hull is built from a list of measured and predicted phases of these elements, in the same method. Most of those were relaxed by a learned potential and then loosely by DFT, which in a few left the potential's cell as it was.", "In our tests the cohesive energies of 22 transition metals missed by 0.4 eV per atom on average, and a compound carries its elements' errors in proportion.", "A label such as O1 counts that element's sites, in the structure's order.", "The formation energy is relative to fcc Sr (ferromagnetic in r²SCAN, unlike the real metal; the moments lower that metal by about 8 meV per Sr atom), fcc Au, trigonal Te and O₂ molecules.", "Our list of phases has no other structure of this formula, so none was compared.", "Its gap is called direct or indirect in the zone of the magnetic cell, which is twice as large as the crystal's primitive cell and folds its bands.", "r²SCAN can choose the wrong magnetic order, or give one to a crystal that really has none."], "caution": "Some of these results are doubtful; see the notes after them.", "structure": {"cell": {"a": 5.429, "b": 9.096, "c": 5.359, "beta": 91.46}, "sites": [["Sr", "2a", 0, 0, 0], ["Au", "2b", 0, 0.6715, 0.5], ["Te", "2b", 0, 0.3366, 0.5], ["O", "4c", 0.129, 0.5008, 0.7012], ["O", "4c", 0.1546, 0.2026, 0.725], ["O", "4c", 0.1963, 0.8279, 0.6903]], "relaxed_in": "r²SCAN", "before_relaxation": {"source": "a calculated one from the Alexandria database", "space_group": "C2", "cell": {"a": 5.51, "b": 9.237, "c": 5.406, "beta": 91.39}, "sites": [["Sr", "2a", 0, 0, 0], ["Au", "2b", 0, 0.6703, 0.5], ["Te", "2b", 0, 0.3355, 0.5], ["O", "4c", 0.1279, 0.4989, 0.7035], ["O", "4c", 0.1543, 0.2019, 0.7264], ["O", "4c", 0.1972, 0.8267, 0.6926]]}}, "values": {"formation_energy_eV_per_atom": -1.272, "energy_above_hull_meV_per_atom": 78, "cohesive_energy_eV_per_atom": 4.0, "band_gap_eV": 0.91, "gap_is_direct": false, "least_direct_gap_eV": 0.99, "density_g_per_cm3": 6.38, "volume_Å3_per_atom": 14.7, "magnetic_order": "antiferromagnetic", "kind_of_order_is_decided_in_this_method": true, "net_moment_μB_per_formula_unit": 0.0, "formation_energy_with_spin_orbit_eV_per_atom": -1.281, "band_gap_with_spin_orbit_eV": 0.87, "dimensions_of_bonding": 3, "is_polar": true, "nearest_neighbours_Å": {"Te–O": 1.9, "Au–O": 2.01, "Sr–O": 2.52}, "neighbours": {"Sr": "6 O (2 at 2.52 and 4 at 2.54 Å) [SrO₆ octahedron, angles 84 to 104°]", "Au": "6 O (2 at 2.01, 2 at 2.04 and 2 at 2.27 Å)", "Te": "6 O (2 at 1.90 and 4 at 1.96 Å) [TeO₆ octahedron, angles 81 to 100°]", "O1": "1 Te at 1.96 Å, 1 Au at 2.01 Å (Te–O–Au 100°) and 1 Sr at 2.54 Å", "O2": "1 Te at 1.90 Å, 1 Au at 2.27 Å and 1 Sr at 2.52 Å", "O3": "1 Te at 1.96 Å, 1 Au at 2.04 Å (Te–O–Au 102°) and 1 Sr at 2.54 Å"}, "lowest_mixture_of_other_formulas": [{"formula": "SrTeO4", "space_group": "Pbcn", "share_of_atoms": 0.667, "formation_energy_eV_per_atom": -1.962, "structure_is_from": "the Materials Project"}, {"formula": "Au2O3", "space_group": "Fdd2", "share_of_atoms": 0.278, "formation_energy_eV_per_atom": -0.144, "structure_is_from": "the Materials Project"}, {"formula": "O2", "space_group": "C2/m", "share_of_atoms": 0.056, "formation_energy_eV_per_atom": -0.028, "structure_is_from": "the Materials Project"}], "energy_above_that_mixture_meV_per_atom": 78}, "notes_on_the_results": {"notes": ["Through its 6 O, Sr shares corners with 6 Au and 6 Te. Through its 6 O, Au shares edges with 3 Te, and corners with 6 Sr. Through its 6 O, Te shares edges with 3 Au, and corners with 6 Sr.", "Without a U, the gap in r²SCAN of a compound with moments on an open d shell can be several times too narrow."]}, "run_times": {"relaxation_and_ground_state": ["The learned potential PET-MAD, first guess at the structure, which DFT may not use (9 atoms): 12 s on 4 vCPUs (AMD EPYC).", "r²SCAN single point, 5 runs (9 atoms): from 11 s (128 k-points, light settings) to 22 s (160 k-points, spin-polarised, light settings) on 4 vCPUs (AMD EPYC), summing to 87 s.", "r²SCAN single point, 7 runs (spin-polarised): from 10 s (18 atoms, 64 k-points, light settings) to 19 s (9 atoms, 288 k-points) on 16 vCPUs (AMD EPYC), summing to 98 s.", "r²SCAN relaxation, 3 runs (9 atoms, spin-polarised): from 16 s (300 k-points, 2 steps) to 22 s (128 k-points, 8 steps) on 16 vCPUs (AMD EPYC), summing to 56 s.", "r²SCAN single point with band energies, 3 runs (18 atoms, spin-polarised): from 15 s (48 k-points, bands at 12 k-points) to 86 s (144 k-points, bands at 234 k-points) on 16 vCPUs (AMD EPYC), summing to 2.3 min.", "r²SCAN+SOC single point with band energies (18 atoms, 48 k-points, bands at 12 k-points): 1.9 min on 16 vCPUs (AMD EPYC).", "Together these used 1.9 vCPU-hours."]}}